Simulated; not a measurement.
{"formula": "Rb3PrAc2S6", "space_group": "C2/m", "property": "band gap", "method": {"name": "HSE06, without phonons or spin–orbit coupling, but for the values that name the coupling", "program": "our DFT code", "known_error": "In our tests on six semiconductors with 4f electrons in the core, HSE06's gap was narrower than the measured one, mostly an edge of absorption, by 0.35 eV on average and by up to 0.6."}, "notes": ["Real 4f levels can lie within the gap, and absorb light below it.", "Coordinates of k are in the reciprocal axes of the conventional cell.", "The remaining notes are on the crystal's structure and ground state.", "Pr is calculated as trivalent, with its 4f electrons held in the core, so their moment and levels are left out. Its PAW file is pslibrary's, regenerated with an added f projector that was set by agreement with VASP.", "The ground state's values with spin–orbit coupling are our DFT code's without it, plus the changes that VASP finds in r²SCAN, since our DFT code can't add it with our PAW files that hold 4f electrons in the core."], "structure": {"cell": {"a": 19.791, "b": 4.366, "c": 9.153, "beta": 106.95}, "sites": [["Rb", "2a", 0, 0, 0], ["Rb", "4i", 0.3333, 0, 0.6661], ["Pr", "2c", 0, 0, 0.5], ["Ac", "4i", 0.3351, 0, 0.1701], ["S", "4i", 0.153, 0, 0.6009], ["S", "4i", 0.176, 0, 0.0603], ["S", "4i", 0.4927, 0, 0.2837]], "relaxed_in": "r²SCAN+rVV10", "starting_structure": "a calculated one from the Alexandria database"}, "values": {"band_gap_eV": 3.51, "gap_type": "indirect", "valence_top_at": "Γ", "conduction_bottom_at": "zone-boundary point k = (1, 0, 0)", "least_direct_gap_eV": 3.59, "least_direct_gap_at": "zone-boundary point k = (1, 0, 0)", "band_gap_with_spin_orbit_eV": 3.44, "least_direct_gap_with_spin_orbit_eV": 3.54}, "ground_state": {"method": "r²SCAN+rVV10", "program": "our DFT code", "energy_above_hull_meV_per_atom": 5, "band_gap_eV": 2.91, "band_gap_with_spin_orbit_eV": 2.84, "magnetic_order_without_4f_moments": "none"}, "notes_on_the_results": {"notes": ["The gap with spin–orbit coupling is HSE06's, less the 0.07 eV that the coupling takes from the gap in VASP's r²SCAN on this structure. That is only an estimate. The least direct gap with it is estimated in the same way. The coupling can't be added in our DFT code, since our PAW files with 4f electrons in the core are only scalar-relativistic."]}, "run_times": {"this_property": ["Our DFT code, HSE06 single point with band energies (12 atoms, 36 k-points, bands at 5 k-points): 3.1 min on 32 vCPUs (AMD EPYC)."]}}